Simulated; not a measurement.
{"series": "CH2C(C)N* → CH2CC* + N*, on the clean faces of conductors", "what_changes": "the face", "about": "These values are gathered from the members' own records, and the series may have further members that aren't given here. A pair of members is compared in the methods that have both. The methods disagree on it if two put it in opposite orders, each by more than any stated margin, and it's otherwise too close to tell if one is within that margin. Signs are counted likewise. A percentage is null where the mean size is within the margin. Agreement between methods doesn't show that they're right.", "quantities": [{"quantity": "the reaction's energy, in eV", "methods_and_checks": ["Plane-wave PAW DFT. rev-vdW-DF2 made the structures and vibrations, from starts that learned potentials proposed, and r²SCAN+rVV10, optB88-vdW and RPBE are single points on those structures. optB88-vdW is close kin to rev-vdW-DF2, so their agreement shows little, and RPBE has no dispersion, so it binds large fragments too weakly. A star marks what is adsorbed. Each fragment is alone in its cell on a clean face, where a film that grows is crowded and rough. Energies are electronic, with no zero-point energy unless they say so. Against 9 binding energies of H, O and small molecules on Ru, Rh and Ir, derived from measurements, the mean absolute error was 0.33 eV (29% of the mean size) in rev-vdW-DF2, 0.49 (43%) in r²SCAN+rVV10, 0.33 (29%) in optB88-vdW and 0.29 (25%) in RPBE. In rev-vdW-DF2, all of them were too strong. RPBE's error is mostly that of NH₃ and two alkanes, which it binds too weakly or not at all. In rev-vdW-DF2, 7 differences between them of over 0.2 eV (0.61 on average) were 25% off, and 100% had the right sign. So rev-vdW-DF2 missed our pass mark (0.2 eV and 25%, with differences under 50% off and 85% right in sign). Trends between faces are barely tested. No measured case had a halogen, a precursor or a large ligand, or was on Mo or a compound."], "members": [{"member": "Al₃Ta(110)", "rev-vdW-DF2": 0.41, "r²SCAN+rVV10": 0.41, "optB88-vdW": 0.4, "RPBE": 0.45}, {"member": "hexagonal MoSi₂(10-11)", "rev-vdW-DF2": 0.79, "r²SCAN+rVV10": 0.89, "optB88-vdW": 0.68, "RPBE": 0.59}], "agreement": {"margin": 0.05, "all methods but RPBE": {"on_each_member's_sign": {"agree": 2, "disagree": 0}, "on_each_pair's_order": {"agree": 1, "disagree": 0}}, "all methods": {"on_each_member's_sign": {"agree": 2, "disagree": 0}, "on_each_pair's_order": {"agree": 1, "disagree": 0}}, "r²SCAN+rVV10 against rev-vdW-DF2": {"on_each_member's_sign": {"agree": 2, "disagree": 0}, "on_each_pair's_order": {"agree": 1, "disagree": 0}, "mean_difference": 0.05, "mean_absolute_difference_as_percent_of_the_mean_size": 8.3, "mean_absolute_difference_in_changes_between_members_as_percent_of_their_mean_size": 26.3}, "optB88-vdW against rev-vdW-DF2": {"on_each_member's_sign": {"agree": 2, "disagree": 0}, "on_each_pair's_order": {"agree": 1, "disagree": 0}, "mean_difference": -0.06, "mean_absolute_difference_as_percent_of_the_mean_size": 10.0, "mean_absolute_difference_in_changes_between_members_as_percent_of_their_mean_size": 26.3}, "RPBE against rev-vdW-DF2": {"on_each_member's_sign": {"agree": 2, "disagree": 0}, "on_each_pair's_order": {"agree": 1, "disagree": 0}, "mean_difference": -0.08, "mean_absolute_difference_as_percent_of_the_mean_size": 20.0, "mean_absolute_difference_in_changes_between_members_as_percent_of_their_mean_size": 63.2}}}, {"quantity": "the barrier, as the rise from the reactants to the highest of them, the top and the products, in eV", "methods_and_checks": ["Plane-wave PAW DFT. rev-vdW-DF2 made the structures and vibrations, from starts that learned potentials proposed, and r²SCAN+rVV10, optB88-vdW and RPBE are single points on those structures. optB88-vdW is close kin to rev-vdW-DF2, so their agreement shows little, and RPBE has no dispersion, so it binds large fragments too weakly. A star marks what is adsorbed. Each fragment is alone in its cell on a clean face, where a film that grows is crowded and rough. Energies are electronic, with no zero-point energy unless they say so. Against 15 barriers of small molecules on Ru, Rh, Ir and NiAl, derived from measurements (three are those of functionals that match molecular beams, one of them RPBE), the mean absolute error was 0.41 eV (46% of the mean size) in rev-vdW-DF2, 0.50 (55%) in r²SCAN+rVV10, 0.35 (39%) in optB88-vdW and 0.16 (18%) in RPBE. On average rev-vdW-DF2 put the 7 from the gas 0.56 eV (77%) too low, the 5 splittings on the surface 0.29 eV (31%) too low and the 3 recombinations 0.28 eV (22%) too high. In rev-vdW-DF2, 29 differences between them of over 0.2 eV (0.87 on average) were 58% off, and 86% had the right sign. So rev-vdW-DF2 missed our pass mark (0.2 eV and 25%, with differences under 50% off and 85% right in sign). RPBE met it. Trends between faces are barely tested. No measured case had a halogen, a precursor or a large ligand, or was on Mo or a silicide."], "members": [{"member": "Al₃Ta(110)", "rev-vdW-DF2": 1.4, "r²SCAN+rVV10": 1.42, "optB88-vdW": 1.3, "RPBE": 1.36}, {"member": "hexagonal MoSi₂(10-11)", "rev-vdW-DF2": 1.5, "r²SCAN+rVV10": 1.59, "optB88-vdW": 1.44, "RPBE": 1.5}], "agreement": {"margin": 0.05, "all methods but RPBE": {"on_each_member's_sign": {"agree": 2, "disagree": 0}, "on_each_pair's_order": {"agree": 1, "disagree": 0}}, "all methods": {"on_each_member's_sign": {"agree": 2, "disagree": 0}, "on_each_pair's_order": {"agree": 1, "disagree": 0}}, "r²SCAN+rVV10 against rev-vdW-DF2": {"on_each_member's_sign": {"agree": 2, "disagree": 0}, "on_each_pair's_order": {"agree": 1, "disagree": 0}, "mean_difference": 0.055, "mean_absolute_difference_as_percent_of_the_mean_size": 3.8, "mean_absolute_difference_in_changes_between_members_as_percent_of_their_mean_size": 70.0}, "optB88-vdW against rev-vdW-DF2": {"on_each_member's_sign": {"agree": 2, "disagree": 0}, "on_each_pair's_order": {"agree": 1, "disagree": 0}, "mean_difference": -0.08, "mean_absolute_difference_as_percent_of_the_mean_size": 5.5, "mean_absolute_difference_in_changes_between_members_as_percent_of_their_mean_size": 40.0}, "RPBE against rev-vdW-DF2": {"on_each_member's_sign": {"agree": 2, "disagree": 0}, "on_each_pair's_order": {"agree": 1, "disagree": 0}, "mean_difference": -0.02, "mean_absolute_difference_as_percent_of_the_mean_size": 1.4, "mean_absolute_difference_in_changes_between_members_as_percent_of_their_mean_size": 40.0}}}]}